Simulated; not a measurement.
{"formula": "ErBiGeO5", "space_group": "Pbca", "property": "band gap", "method": {"name": "HSE06, without phonons or spin–orbit coupling, but for the values that name the coupling", "program": "Our DFT code (and our DFT code for the ground state's spin–orbit coupling)", "known_error": "In our tests on 56 compounds of Tl, Pb or Bi, HSE06 without spin–orbit coupling missed the measured gap by 0.5 eV on average, and was usually too wide."}, "notes": ["HSE06's band edges were sought on its k-mesh, at points where the ground state's bands lie at or near their edges, and where its own levels pointed to a narrower gap. So a place that symmetry doesn't fix is usually taken from those bands, and is only rough.", "Real 4f levels can lie within the gap, and absorb light below it.", "In our tests on 16 gaps under 4 eV, HSE06 with the coupling was 0.2 eV narrower than measured on average, and it can be 1 eV narrower in an ionic crystal.", "Coordinates of k are in the reciprocal axes of the conventional cell.", "The remaining notes are on the crystal's structure and ground state.", "Er is calculated as trivalent, with its 4f electrons held in the core, so their moment and levels are left out. Its PAW file is pslibrary's, regenerated with an added f projector that was set by agreement with VASP."], "structure": {"cell": {"a": 5.31, "b": 15.246, "c": 10.957}, "sites": [["Er", "8c", 0.0109, 0.0531, 0.1412], ["Bi", "8c", 0.0425, 0.7369, 0.1461], ["Ge", "8c", 0.0069, 0.0958, 0.5971], ["O", "8c", 0.062, 0.1983, 0.6693], ["O", "8c", 0.1455, 0.5211, 0.8082], ["O", "8c", 0.1904, 0.6242, 0.0265], ["O", "8c", 0.1977, 0.5618, 0.5414], ["O", "8c", 0.2498, 0.6508, 0.2648]], "relaxed_in": "r²SCAN", "starting_structure": "a measured one from the Crystallography Open Database"}, "values": {"band_gap_eV": 4.81, "gap_type": "indirect", "valence_top_at": "near k = (0.27, 0, 0)", "conduction_bottom_at": "Γ", "least_direct_gap_eV": 4.87, "least_direct_gap_at": "Γ", "band_gap_with_spin_orbit_eV": 4.5, "least_direct_gap_with_spin_orbit_eV": 4.56}, "ground_state": {"method": "r²SCAN", "program": "Our DFT code, and our DFT code for spin–orbit coupling", "energy_above_hull_meV_per_atom": 0, "band_gap_eV": 4.02, "band_gap_with_spin_orbit_eV": 3.71, "magnetic_order_without_4f_moments": "none"}, "notes_on_the_results": {"notes": ["The gap with spin–orbit coupling is HSE06's, less the 0.31 eV that the coupling takes from the gap in r²SCAN on this structure. That is only an estimate. The least direct gap with it is estimated in the same way. HSE06 itself wasn't run with the coupling, which the build that ran it can't add with 4f electrons in the core.", "The remaining notes are on the crystal's structure and ground state.", "The earlier builds can't add it with PAW files that hold 4f electrons in the core. The two runs' gaps are 3.70 eV with the coupling and 4.01 eV without it, and the gap that is given adds that change to the ground state's own."]}, "run_times": {"this_property": ["Our DFT code, HSE06 single point with band energies (64 atoms, 6 k-points, bands at 9 k-points): 11 min on 32 vCPUs (AMD EPYC)."]}}